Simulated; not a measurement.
{"formula": "La2MgCo2", "space_group": "Immm", "property": "magnetic ground state among collinear orders", "method": {"name": "r²SCAN", "program": "dft", "known_error": "On metals of V to Ni other than oxides and halides in our tests, it told rightly whether a magnet has a net moment or is an antiferromagnet in 82 of 96, made strong magnets' net moments 14% too large on average, and gave moments to 13 of 22 that have no magnetic order. Its competing phases and elements may have used any of our builds. Put on one zero, their energies agreed within 0.13 meV per atom in nine of ten, but about one magnetic run in fifty ended in another state."}, "notes": ["The moments are spins alone, and a site's is that within a sphere whose radius is about 0.4 of its atom's shortest bond.", "r²SCAN puts the magnetic metals Cr, Fe and Co too low in energy beside many of their compounds, so one that has been made can seem unstable, most of all where that element is among its competing phases.", "Plain r²SCAN's moments in the antiferromagnetic metals that we tested were about right where the measured ones are large, but 1 to 2 μB too high where those are about 2 μB or less. Plain r²SCAN also gives moments, small or large, to many metals that have no magnetic order."], "caution": "Some of these results are doubtful; see the notes after them.", "structure": {"cell": {"a": 4.411, "b": 5.869, "c": 8.865}, "sites": [["La", "4i", 0, 0, 0.2957], ["Mg", "2b", 0, 0.5, 0.5], ["Co", "4g", 0, 0.3095, 0]], "relaxed_in": "r²SCAN", "starting_structure": "a guess, made by putting other elements into a known structure and scaling its cell"}, "values": {"magnetic_order": "antiferromagnetic", "kind_of_order_is_decided_in_this_method": true, "net_moment_μB_per_formula_unit": 0.0, "site_moments_μB": {"Mg": [0.03, -0.03], "Co": [1.41, -1.41]}, "list_of_orders": [{"order": "the ground state's order (spins opposed in none of the Co–Co pairs at 2.21 Å, all at 3.85 Å, all at 4.35 Å and half at 5.07 Å)", "energy_meV_per_magnetic_atom": -44}, {"order": "spins opposed in none of the Co–Co pairs at 2.21 Å, none at 3.85 Å, all at 4.35 Å and half at 5.07 Å", "energy_meV_per_magnetic_atom": -31}, {"order": "spins opposed in none of the Co–Co pairs at 2.21 Å, none at 3.85 Å, none at 4.35 Å and all at 5.07 Å", "energy_meV_per_magnetic_atom": -19.2}, {"order": "parallel spins", "energy_meV_per_magnetic_atom": 0}, {"order": "spins opposed in all of the Co–Co pairs at 2.21 Å, all at 3.85 Å, all at 4.35 Å and half at 5.07 Å (1.0 μB on Co)", "energy_meV_per_magnetic_atom": 121}]}, "ground_state": {"method": "r²SCAN", "program": "dft", "energy_above_hull_meV_per_atom": 138}, "notes_on_the_results": {"notes": ["By their coarse meshes of k-points, the list's energies can be several meV off.", "Another structure of this formula, one from Alexandria in space group Cmmm, lies 83 meV per atom below the crystal.", "Spins are parallel out to 2.24 Å, and opposed in all of the Co–Co pairs at 3.63 Å and in all at 4.41 Å. The spins form (110) layers 1.3 to 2.2 Å apart, two up and two down.", "This is the lowest state found from 11 collinear starts. The list's distances and energies, per Co, are from rougher runs with fewer k-points, on the structure relaxed from parallel spins. With the two compared states relaxed and with the full k-points, this state lies 71 meV per Co below parallel spins. The list leaves out further states, from +30 up.", "In its magnetic order, a distortion strains the crystal by up to 2.0% and shifts atoms by up to 0.09 Å, which is averaged out in the structure that is given."]}}